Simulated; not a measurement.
{"formula": "BaSeF", "space_group": "C2/m", "property": "band gap", "method": {"name": "HSE06, without phonons or spin–orbit coupling, but for the values that name the coupling", "program": "dft", "known_error": "In our tests on 150 semiconductors to which it gave 1 to 4 eV, HSE06 missed the measured gap by 0.3 eV on average, and was up to about 1 eV too narrow in ionic ones."}, "notes": ["HSE06's band edges were sought on its k-mesh, at points where the ground state's bands lie at or near their edges, and where its own levels pointed to a narrower gap. So a place that symmetry doesn't fix is usually taken from those bands, and is only rough.", "Coordinates of k are in the reciprocal axes of the conventional cell."], "values": {"band_gap_eV": 2.94, "gap_type": "indirect", "valence_top_at": "near k = (0.51, 0.01, 0.16)", "conduction_bottom_at": "near k = (0.61, 0.01, −0.37)", "least_direct_gap_eV": 2.98, "least_direct_gap_at": "near k = (0.61, 0.01, −0.37)", "band_gap_with_spin_orbit_eV": 2.92}, "structure": {"cell": {"a": 6.274, "b": 6.371, "c": 7.452, "beta": 103.78}, "sites": [["Ba", "4i", 0.2072, 0, 0.8008], ["Se", "4i", 0.348, 0, 0.3702], ["F", "4g", 0, 0.2379, 0]], "relaxed_in": "r²SCAN+rVV10", "starting_structure": "a calculated one from the Alexandria database"}, "ground_state": {"method": "r²SCAN+rVV10", "program": "dft", "energy_above_hull_meV_per_atom": 0, "band_gap_eV": 2.15, "magnetic_order": "none"}, "notes_on_the_results": {"notes": ["The gap with spin–orbit coupling is HSE06's, less the 0.02 eV that the coupling takes from the gap in r²SCAN on this structure.", "The remaining notes are on the crystal's structure and ground state.", "The crystal's relaxation began in space group P-1 with 6 atoms in the primitive cell, and ended within 0.03 Å of the higher symmetry of space group C2/m."]}, "run_times": {"this_property": ["HSE06 single point with band energies (6 atoms, 75 k-points, bands at 10 k-points): 14 s on 16 vCPUs (AMD EPYC).", "r²SCAN single point, 2 runs (6 atoms): 7 s (72 k-points) and 15 s (280 k-points) on 4 vCPUs (AMD EPYC).", "r²SCAN single point with band energies (6 atoms, 72 k-points, bands at 251 k-points): 7 s on 16 vCPUs (AMD EPYC).", "r²SCAN single point with band energies, 2 runs (6 atoms, 72 k-points): 9 s (bands at 15 k-points) and 11 s (bands at 31 k-points) on 4 vCPUs (Intel Xeon).", "r²SCAN+SOC single point with band energies (6 atoms, 72 k-points, with a search for the band edges over many further k-points): 10 s on 16 vCPUs (AMD EPYC).", "Together these used 11 vCPU-minutes.", "Of these, the runs added for a study of the band edges with spin–orbit coupling (methods run: r²SCAN, r²SCAN+SOC) used 7.3 vCPU-minutes.", "A calculation may also rest on runs that weren't added for it."]}}